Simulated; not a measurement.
{"formula": "Ag3ThI8", "space_group": "R-3m", "property": "magnetic ground state among collinear orders", "method": {"name": "r²SCAN+rVV10", "program": "dft", "known_error": "On oxides and halides that come out as metals without a U in our tests, it told rightly whether a magnet has a net moment or is an antiferromagnet in 25 of 44, and gave moments to 32 of 38 that have no magnetic order. Its competing phases and elements may have used any of our builds. Put on one zero, their energies agreed within 0.13 meV per atom in nine of ten, but about one magnetic run in fifty ended in another state."}, "notes": ["The moments are spins alone, and a site's is that within a sphere whose radius is about 0.4 of its atom's shortest bond.", "A label such as I1 counts that element's sites, in the structure's order.", "The values with spin–orbit coupling rest on a further run, with no atom moved and the spins started along c. All the others leave it out.", "Without a U, r²SCAN+rVV10 can turn an insulating oxide or halide with moments into a metal.", "r²SCAN+rVV10 can give a metal moments that are too large, or that the real one lacks, and can choose the wrong order."], "caution": "Some of these results are doubtful; see the notes after them.", "values": {"magnetic_order": "ferromagnetic", "kind_of_order_is_decided_in_this_method": false, "net_moment_μB_per_formula_unit": 0.99, "magnetisation_T": 0.026, "site_moments_μB": {"Ag": 0.08, "I1": 0.15, "I2": 0.04}, "spin_polarisation_at_fermi_level_percent": -58, "with_spin_orbit": {"net_spin_moment_μB_per_formula_unit": 0.6}, "without_it_on_the_same_k_points": {"net_spin_moment_μB_per_formula_unit": 0.97}, "list_of_orders": [{"order": "parallel spins", "energy_meV_per_magnetic_atom": 0}, {"order": "no moments", "energy_meV_per_magnetic_atom": 4.7}]}, "structure": {"cell": {"a": 8.502, "c": 20.915}, "sites": [["Ag", "9d", 0.5, 0, 0.5], ["Th", "3b", 0, 0, 0.5], ["I", "6c", 0, 0, 0.2384], ["I", "18h", 0.1658, 0.8342, 0.5893]], "relaxed_in": "r²SCAN+rVV10", "starting_structure": "a calculated one from the Alexandria database"}, "ground_state": {"method": "r²SCAN+rVV10", "program": "dft", "energy_above_hull_meV_per_atom": 28}, "notes_on_the_results": {"notes": ["By their coarse meshes of k-points, the list's energies can be several meV off.", "The polarisation is averaged over about 0.1 eV, and is negative since it favours the minority spin.", "The magnetic order is undecided, since a rougher run with opposed spins, which are slight within the atomic spheres, ended near or below parallel spins and wasn't followed up. The values are for the lowest of the other states.", "No state is clearly lower than this one, of those found from 14 collinear starts. The list's distances and energies, per Ag, are from rougher runs with fewer k-points, on the structure relaxed from parallel spins. With the full k-points, and relaxed only where that promised a gain, the best other state lies 5.7 meV per Ag higher. One rougher run, whose opposed spins are slight within the atomic spheres, ended 0.1 meV per Ag above parallel spins, and isn't counted among the other states. So parallel spins may lead by less or not at all.", "The ground state's Fermi level lies about 0.1 eV below a gap of about 2.6 eV, with 1 hole between them for every 12 atoms. The majority spin has a gap of 2.75 eV, with the Fermi level within 0.05 eV of its lower edge.", "Spin–orbit coupling takes the ground state's density of states at the Fermi level from 0.70 to 0.92 per eV per atom. So large a change may come from a sharp peak, and is then unreliable."]}}